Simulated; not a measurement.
{"material": "Cu₃Au(111) on Al₂O₃(11−20) (corundum structure)", "family": "metal films on oxides and halides", "design": {"metal": "Cu3Au(111)", "substrate": "Al2O3(11-20)"}, "interface": "Cu₃Au(111) on Al₂O₃(11−20) (corundum structure)", "metal_structure": "L1₂", "model": "A clean film on a clean face, at 0 K. It is strained to a common cell with at least six of its atoms to a layer, and never to a smaller one or a multiple of that, even where the two lattices match, so it usually meets the face at many different sites. The work of adhesion is the work to part them, or twice the metal's surface energy if that is less. The contact angle follows from it by the Young–Dupré equation.", "method": "r²SCAN+rVV10 with PAW at 450 eV, in the DFT code. The learned potential PET-MAD searched for the face's reconstruction and the film's placing, and DFT relaxed the lowest that it found, with the ceramic's lower half held and the film's outer layers rigid. There is no dipole correction. Each material's crystal and surface energy, and an insulator's band edges, were calculated once beforehand, and aren't among this design's timed runs.", "check_against_measurements": {"summary": "The work of adhesion was compared with published wetting, mostly read at second hand (Harding 1970, Ogino 1973, Li 1992, Gladkikh 2015, and others). Nearly all is of liquid drops, whose works were divided by 0.78, the median ratio of the liquids' measured tensions to the calculated surface energies. On 46 pairs, changes were 0.73 J/m² off, against 0.84 for predicting none, but changes of substrate alone were no better than predicting none, and Fe, Co and Ni on silica came out about 1 J/m² too low. So the least change is supported only for a change of metal. A single contact angle, fitted to all pairs, does better, at 0.60. Pairs that reacted in the laboratory were left out, though some are allowed here, such as Ti on MgO. The angle was not scored, and the height and the barrier are unchecked. Three pairs that were found later, on Y₂O₃ and BaTiO₃, were missed by 0.4 to 0.6 J/m², and leave those figures nearly as they are. Only 16 of the listed crystals were compared, so the rest are unchecked, as are films of Sb, Bi and compounds.", "properties": {"work of adhesion": {"bar": "missed, with an error in a change of 0.73 J/m² where at most 0.45 was allowed, and 73% of signs right where 80% were needed", "least_change_taken_as_resolved": "0.8 J/m²"}}, "failed": {"a work of adhesion's change between two substrates": "an error in a change of 0.68 J/m², against a bar of 0.45 and 0.60 for predicting no change"}}, "warnings": ["The film is perfectly ordered, and none of its elements is let gather at a face. Its contact angle is only formal."], "work_of_adhesion_J_per_m2": 1.27, "work_to_part_J_per_m2": 1.27, "work_to_part_before_sides_relax_J_per_m2": 1.57, "work_to_part_by_PET_MAD_J_per_m2": 0.87, "given_back_as_sides_relax_J_per_m2": {"film": 0.02, "ceramic": 0.28}, "contact_angle_degrees": 103, "metal_surface_energy_J_per_m2": 1.63, "ceramic_surface_energy_mean_of_both_faces_J_per_m2": 2.51, "first_layer_above_highest_ceramic_atom_angstrom": 1.96, "first_layer_to_nearest_ceramic_atom": {"Au–O": {"least_angstrom": 3.14, "mean_angstrom": 3.16, "film_atoms": 3, "film_atoms_near_the_least": 3, "near_means_within_angstrom": 0.35}, "Au–Al": {"least_angstrom": 2.65, "mean_angstrom": 2.8, "film_atoms": 3, "film_atoms_near_the_least": 2, "near_means_within_angstrom": 0.35}, "Cu–O": {"least_angstrom": 1.95, "mean_angstrom": 2.46, "film_atoms": 9, "film_atoms_near_the_least": 6, "near_means_within_angstrom": 0.35}, "Cu–Al": {"least_angstrom": 3.13, "mean_angstrom": 3.19, "film_atoms": 9, "film_atoms_near_the_least": 9, "near_means_within_angstrom": 0.35}}, "in_the_top_angstrom_of_a_cell_of_the_bare_face": "3 O and 4 Al", "area_angstrom2": 71.2, "film_principal_strains": [0.0442, -0.05], "angle_as_laid_between_film_shortest_in_plane_bond_and_face_shortest_repeat_degrees": 0.0, "k_mesh": [5, 2, 1], "electron_barrier_with_HSE06_edges_eV": 3.43, "ceramic_HSE06_gap_on_its_mesh_eV": 8.16, "barrier_range_over_the_middle_atoms_eV": 0.35, "barrier_definition": "The bulk's HSE06 conduction edge, lined up on the electrostatic potential at the slab's middle atoms, less the slab's r²SCAN+rVV10 Fermi level. The range is the span of those atoms' line-ups. That span is between single sites of a thin, relaxed slab, and isn't the mean's error. In 173 test designs the innermost atoms alone moved the mean by at most about 0.25 eV.", "bulk_HSE06_and_r2SCAN_edges_seconds_on_16_CPUs": 27, "crystals": ["Cu₃Au is indexed in Pm-3m, with a = 3.716 Å, as DFT relaxed it. It started from the Crystallography Open Database's entry 9013496, which PET-MAD relaxed first."], "structure_relaxed_by_PET_MAD": {"cell_angstrom": [[0.521, 5.094, 0.0], [-13.972, 0.0, 0.0], [0.0, 0.0, 28.364]], "elements": ["O", "O", "O", "O", "O", "O", "Al", "Al", "Al", "Al", "Al", "Al", "Al", "Al", "O", "O", "O", "O", "O", "O", "O", "O", "O", "O", "O", "O", "Al", "Al", "Al", "Al", "Al", "Al", "Al", "Al", "O", "O", "O", "O", "O", "O", "O", "O", "O", "O", "O", "O", "Al", "Al", "Al", "Al", "Al", "Al", "Al", "Al", "O", "O", "O", "O", "O", "O", "O", "O", "O", "O", "O", "O", "Al", "Al", "Al", "Al", "Al", "Al", "Al", "Al", "O", "O", "O", "O", "O", "O", "Cu", "Cu", "Cu", "Cu", "Cu", "Cu", "Cu", "Cu", "Cu", "Au", "Au", "Au", "Cu", "Cu", "Cu", "Cu", "Cu", "Cu", "Cu", "Cu", "Cu", "Au", "Au", "Au", "Cu", "Cu", "Cu", "Cu", "Cu", "Cu", "Cu", "Cu", "Cu", "Au", "Au", "Au", "Cu", "Cu", "Cu", "Cu", "Cu", "Cu", "Cu", "Cu", "Cu", "Au", "Au", "Au"], "positions_angstrom": [[-1.228, 5.091, 5.5], [-8.213, 5.091, 5.5], [-4.003, 1.808, 5.752], [-10.989, 1.808, 5.752], [-5.955, 3.285, 5.753], [-12.941, 3.285, 5.753], [-2.392, 1.327, 6.387], [-9.378, 1.327, 6.387], [-0.582, 3.762, 6.388], [-7.568, 3.762, 6.388], [-4.218, 3.486, 6.476], [-11.204, 3.486, 6.476], [-5.741, 1.606, 6.475], [-12.727, 1.606, 6.475], [-0.517, 1.777, 7.044], [-7.503, 1.777, 7.044], [-2.457, 3.316, 7.046], [-9.443, 3.316, 7.046], [-4.719, 5.094, 7.277], [-11.705, 5.094, 7.277], [-4.98, 2.546, 7.971], [-11.966, 2.546, 7.971], [-0.229, 4.333, 8.097], [-7.215, 4.333, 8.097], [-2.744, 0.761, 8.097], [-9.729, 0.761, 8.097], [-5.553, 4.073, 8.82], [-12.538, 4.073, 8.82], [-4.406, 1.021, 8.821], [-11.392, 1.021, 8.821], [-0.939, 1.064, 8.76], [-7.925, 1.064, 8.76], [-2.034, 4.03, 8.76], [-9.02, 4.03, 8.76], [-6.23, 0.78, 9.521], [-13.216, 0.78, 9.521], [-3.728, 4.314, 9.521], [-10.714, 4.314, 9.521], [-1.486, 2.547, 9.713], [-8.472, 2.547, 9.713], [-1.747, 0.0, 10.284], [-8.733, -0.0, 10.292], [-3.997, 1.764, 10.494], [-10.979, 1.758, 10.493], [-5.964, 3.336, 10.494], [-12.947, 3.329, 10.493], [-2.303, 1.498, 11.187], [-9.296, 1.49, 11.198], [-0.671, 3.597, 11.186], [-7.651, 3.602, 11.197], [-4.17, 3.599, 11.193], [-11.142, 3.585, 11.157], [-5.802, 1.509, 11.159], [-12.775, 1.496, 11.192], [-0.492, 1.778, 11.891], [-7.476, 1.784, 11.881], [-2.481, 3.318, 11.889], [-9.468, 3.308, 11.882], [-4.724, 5.107, 12.078], [-11.698, 5.082, 12.071], [-4.973, 2.558, 12.747], [-11.972, 2.538, 12.748], [-0.256, 4.322, 12.922], [-7.248, 4.329, 12.952], [-2.715, 0.775, 12.926], [-9.696, 0.765, 12.954], [-5.532, 4.032, 13.739], [-12.452, 4.139, 13.506], [-4.488, 0.967, 13.524], [-11.409, 1.074, 13.755], [-0.902, 1.137, 13.547], [-7.868, 1.135, 13.525], [-2.072, 3.963, 13.543], [-9.079, 3.957, 13.526], [-6.25, 0.75, 14.264], [-13.257, 0.714, 14.266], [-3.686, 4.381, 14.268], [-10.699, 4.348, 14.261], [-1.486, 2.552, 14.424], [-8.472, 2.545, 14.41], [-12.505, 8.471, 16.517], [-22.186, 5.078, 16.547], [-17.356, 6.821, 16.491], [-14.875, 7.664, 16.393], [-24.022, 9.373, 16.36], [-19.713, 5.951, 16.362], [-12.772, 5.978, 16.366], [-21.911, 7.684, 16.38], [-17.086, 9.425, 16.371], [-15.174, 5.123, 16.421], [-24.338, 6.841, 16.304], [-19.465, 8.496, 16.305], [-14.148, 6.414, 18.536], [-23.289, 8.122, 18.506], [-19.0, 4.697, 18.533], [-16.592, 5.546, 18.572], [-11.719, 7.227, 18.57], [-20.861, 8.924, 18.567], [-13.915, 8.946, 18.584], [-23.591, 5.586, 18.561], [-18.753, 7.249, 18.557], [-16.325, 8.098, 18.548], [-12.01, 4.691, 18.552], [-21.15, 6.395, 18.547], [-15.361, 9.315, 20.719], [-25.022, 5.919, 20.719], [-20.192, 7.617, 20.719], [-13.466, 5.07, 20.719], [-22.607, 6.768, 20.719], [-17.776, 8.466, 20.719], [-15.621, 6.768, 20.719], [-24.762, 8.466, 20.719], [-20.452, 5.07, 20.719], [-13.206, 7.617, 20.719], [-22.347, 9.315, 20.719], [-18.036, 5.919, 20.719], [-12.314, 8.749, 22.864], [-21.975, 5.353, 22.864], [-17.145, 7.051, 22.864], [-14.729, 7.9, 22.864], [-23.87, 9.598, 22.864], [-19.56, 6.202, 22.864], [-12.574, 6.202, 22.864], [-21.715, 7.9, 22.864], [-16.884, 9.598, 22.864], [-14.99, 5.353, 22.864], [-24.13, 7.051, 22.864], [-19.3, 8.749, 22.864]]}, "structure_relaxed_by_DFT": {"cell_angstrom": [[0.521, 5.094, 0.0], [-13.972, 0.0, 0.0], [0.0, 0.0, 28.364]], "elements": ["O", "O", "O", "O", "O", "O", "Al", "Al", "Al", "Al", "Al", "Al", "Al", "Al", "O", "O", "O", "O", "O", "O", "O", "O", "O", "O", "O", "O", "Al", "Al", "Al", "Al", "Al", "Al", "Al", "Al", "O", "O", "O", "O", "O", "O", "O", "O", "O", "O", "O", "O", "Al", "Al", "Al", "Al", "Al", "Al", "Al", "Al", "O", "O", "O", "O", "O", "O", "O", "O", "O", "O", "O", "O", "Al", "Al", "Al", "Al", "Al", "Al", "Al", "Al", "O", "O", "O", "O", "O", "O", "Cu", "Cu", "Cu", "Cu", "Cu", "Cu", "Cu", "Cu", "Cu", "Au", "Au", "Au", "Cu", "Cu", "Cu", "Cu", "Cu", "Cu", "Cu", "Cu", "Cu", "Au", "Au", "Au", "Cu", "Cu", "Cu", "Cu", "Cu", "Cu", "Cu", "Cu", "Cu", "Au", "Au", "Au", "Cu", "Cu", "Cu", "Cu", "Cu", "Cu", "Cu", "Cu", "Cu", "Au", "Au", "Au"], "positions_angstrom": [[-1.228, 5.091, 5.5], [-8.213, 5.091, 5.5], [-4.003, 1.808, 5.752], [-10.989, 1.808, 5.752], [-5.955, 3.285, 5.753], [-12.941, 3.285, 5.753], [-2.392, 1.327, 6.387], [-9.378, 1.327, 6.387], [-0.582, 3.762, 6.388], [-7.568, 3.762, 6.388], [-4.218, 3.486, 6.476], [-11.204, 3.486, 6.476], [-5.741, 1.606, 6.475], [-12.727, 1.606, 6.475], [-0.517, 1.777, 7.044], [-7.503, 1.777, 7.044], [-2.457, 3.316, 7.046], [-9.443, 3.316, 7.046], [-4.719, 5.094, 7.277], [-11.705, 5.094, 7.277], [-4.98, 2.546, 7.971], [-11.966, 2.546, 7.971], [-0.229, 4.333, 8.097], [-7.215, 4.333, 8.097], [-2.744, 0.761, 8.097], [-9.729, 0.761, 8.097], [-5.553, 4.073, 8.82], [-12.538, 4.073, 8.82], [-4.406, 1.021, 8.821], [-11.392, 1.021, 8.821], [-0.939, 1.064, 8.76], [-7.925, 1.064, 8.76], [-2.034, 4.03, 8.76], [-9.02, 4.03, 8.76], [-6.23, 0.78, 9.521], [-13.216, 0.78, 9.521], [-3.728, 4.314, 9.521], [-10.714, 4.314, 9.521], [-1.486, 2.547, 9.713], [-8.472, 2.547, 9.713], [-1.747, -0.0, 10.273], [-8.733, -0.001, 10.279], [-3.992, 1.769, 10.477], [-10.976, 1.757, 10.478], [-5.968, 3.335, 10.479], [-12.953, 3.321, 10.475], [-2.301, 1.496, 11.194], [-9.295, 1.486, 11.203], [-0.672, 3.596, 11.192], [-7.652, 3.603, 11.202], [-4.169, 3.596, 11.195], [-11.144, 3.576, 11.157], [-5.799, 1.514, 11.16], [-12.776, 1.495, 11.198], [-0.494, 1.776, 11.884], [-7.477, 1.784, 11.866], [-2.48, 3.317, 11.881], [-9.469, 3.306, 11.869], [-4.72, 5.108, 12.047], [-11.707, 5.073, 12.038], [-4.978, 2.552, 12.714], [-11.968, 2.536, 12.714], [-0.255, 4.323, 12.902], [-7.249, 4.328, 12.929], [-2.719, 0.77, 12.904], [-9.698, 0.761, 12.93], [-5.535, 4.019, 13.737], [-12.446, 4.144, 13.484], [-4.497, 0.955, 13.502], [-11.406, 1.083, 13.76], [-0.905, 1.125, 13.551], [-7.863, 1.13, 13.514], [-2.071, 3.972, 13.544], [-9.086, 3.959, 13.52], [-6.245, 0.744, 14.228], [-13.246, 0.717, 14.233], [-3.7, 4.37, 14.233], [-10.709, 4.349, 14.229], [-1.493, 2.55, 14.395], [-8.473, 2.542, 14.377], [-12.478, 8.509, 16.488], [-22.158, 5.125, 16.499], [-17.332, 6.85, 16.461], [-14.842, 7.693, 16.343], [-23.986, 9.418, 16.326], [-19.682, 5.981, 16.32], [-12.75, 6.021, 16.324], [-21.888, 7.735, 16.334], [-17.056, 9.464, 16.329], [-15.149, 5.15, 16.344], [-24.319, 6.882, 16.256], [-19.437, 8.521, 16.281], [-14.131, 6.429, 18.47], [-23.275, 8.14, 18.448], [-18.987, 4.716, 18.472], [-16.573, 5.56, 18.513], [-11.702, 7.24, 18.521], [-20.855, 8.939, 18.511], [-13.906, 8.964, 18.524], [-23.581, 5.605, 18.51], [-18.742, 7.268, 18.519], [-16.311, 8.116, 18.491], [-11.997, 4.708, 18.5], [-21.137, 6.412, 18.49], [-15.367, 9.306, 20.641], [-25.029, 5.91, 20.641], [-20.198, 7.608, 20.641], [-13.472, 5.062, 20.641], [-22.613, 6.76, 20.641], [-17.783, 8.458, 20.641], [-15.628, 6.76, 20.641], [-24.768, 8.458, 20.641], [-20.458, 5.062, 20.641], [-13.212, 7.609, 20.641], [-22.353, 9.307, 20.641], [-18.043, 5.911, 20.641], [-12.32, 8.74, 22.786], [-21.982, 5.345, 22.786], [-17.151, 7.042, 22.786], [-14.736, 7.892, 22.786], [-23.877, 9.59, 22.786], [-19.566, 6.194, 22.786], [-12.581, 6.194, 22.786], [-21.722, 7.892, 22.786], [-16.891, 9.59, 22.786], [-14.996, 5.345, 22.786], [-24.137, 7.043, 22.786], [-19.306, 8.741, 22.786]]}, "run_times": ["search of a film's placings with PET-MAD (128 atoms): 86 s on 16 vCPUs (AMD EPYC).", "r²SCAN+rVV10 relaxation of a slab, 5 runs (48 to 128 atoms): 61 to 859 s each on 16 vCPUs (AMD EPYC, Intel Xeon).", "r²SCAN+rVV10 levels of a slab (128 atoms): 338 s on 16 vCPUs (Intel Xeon)."]}